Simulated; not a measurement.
{"formula": "MgScGaCl6", "space_group": "P-31c", "property": "Bader charges", "method": {"name": "r²SCAN+rVV10, with Bader's analysis of the density", "program": "our DFT code", "known_error": "In our tests on over 100 crystals, our DFT code's and VASP's mean charges of an element differed by 0.01 e in the median, and by about 0.3 e at most, in perchlorates, where our DFT code's match a calculation with all the electrons."}, "notes": ["A Bader charge is not an oxidation state: in a salt it's usually smaller, and in an alloy it also counts how the atoms share the space.", "Our own script averages the atoms' charges, and gives any maximum of the density on a bond between two like atoms of a non-metal or metalloid to those atoms.", "The remaining notes are on the crystal's structure and ground state.", "The gap of a halide in r²SCAN+rVV10 is typically 25 to 35% too narrow, by our tests."], "structure": {"cell": {"a": 6.466, "c": 12.703}, "sites": [["Mg", "2c", "1/3", "2/3", 0.25], ["Sc", "2d", "2/3", "1/3", 0.25], ["Ga", "2b", 0, 0, 0], ["Cl", "12i", 0.0007, 0.3699, 0.6379]], "relaxed_in": "r²SCAN+rVV10", "starting_structure": "a calculated one from the Alexandria database"}, "values": {"mean_charges_e": {"Mg": 1.74, "Sc": 2.02, "Ga": 0.8, "Cl": -0.76}, "mean_basin_volumes_Å3": {"Mg": 5.5, "Sc": 9.6, "Ga": 23.3, "Cl": 31.6}}, "ground_state": {"method": "r²SCAN+rVV10", "program": "our DFT code", "energy_above_hull_meV_per_atom": 49, "magnetic_order": "none"}, "run_times": {"this_property": ["Our DFT code, r²SCAN+rVV10 single point with Bader charges (18 atoms, 108 k-points): 6 s on 16 vCPUs (AMD EPYC)."]}}